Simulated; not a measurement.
{"formula": "RbSO4F", "space_group": "P-1", "property": "spin–orbit splittings at the band edges", "method": {"name": "r²SCAN with spin–orbit coupling", "program": "dft", "known_error": "In our tests on 11 semiconductors with no atom heavier than tellurium, r²SCAN's split-off energies were typically 5% under the measured ones (in Carrier and Wei, arXiv:cond-mat/0403409), while its gaps are usually too narrow, and its spin splittings have had only one test against measurement (Sakano et al., arXiv:1205.3005)."}, "notes": ["The bands, and so the gap, were made self-consistent with spin–orbit coupling, with no atom moved.", "The crystal has an inversion, which with time reversal keeps every level twofold, so no band's spins are split.", "Coordinates of k are in the reciprocal axes of the conventional cell.", "The remaining notes are on the crystal's structure and ground state.", "The gap in r²SCAN is typically 20 to 30% too narrow, by our tests."], "values": {"r²SCAN_gap_without_the_coupling_eV": 3.53, "r²SCAN_gap_with_the_coupling_eV": 3.53, "valence_top_at": "near k = (0.06, −0.19, 0.33)", "conduction_bottom_at": "zone-boundary point k = (0, 0, 0.5)", "valence_spin_splitting_meV": 0, "valence_spin_splitting_coefficient_α_eV_Å": 0, "conduction_spin_splitting_meV": 0, "conduction_spin_splitting_coefficient_α_eV_Å": 0}, "structure": {"cell": {"a": 5.497, "b": 5.559, "c": 7.539, "alpha": 100.77, "beta": 105.89, "gamma": 93.71}, "sites": [["Rb", "2i", 0.1065, 0.3406, 0.2413], ["S", "2i", 0.3829, 0.225, 0.7887], ["O", "2i", 0.1652, 0.181, 0.8557], ["O", "2i", 0.3439, 0.3786, 0.6508], ["O", "2i", 0.369, 0.7305, 0.073], ["O", "2i", 0.4311, 0.9491, 0.68], ["F", "2i", 0.2046, 0.8539, 0.5213]], "relaxed_in": "r²SCAN", "starting_structure": "a calculated one from the Materials Project"}, "ground_state": {"method": "r²SCAN", "program": "dft", "energy_above_hull_meV_per_atom": 287, "magnetic_order": "none"}, "notes_on_the_results": {"notes": ["Without the coupling, neither edge is a threefold level that lies clear of the other bands, so no split-off energy is given."]}, "run_times": {"this_property": ["r²SCAN+SOC single point with band energies (14 atoms, 48 k-points, with a search for the band edges over many further k-points): 13 s on 16 vCPUs (AMD EPYC)."]}}